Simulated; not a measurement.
{"formula": "Ba6Y2Fe4O15", "space_group": "P2/c", "property": "relaxed structure and formation energy", "method": {"name": "r²SCAN+U (U = 2.5 eV on Fe)", "program": "dft", "known_error": "On oxides and halides with a U in our tests, it missed measured formation enthalpies by 0.03 eV per atom and volumes by 1% on average. Its competing phases and elements may have used any of our builds. Put on one zero, their energies agreed within 0.13 meV per atom in nine of ten, but about one magnetic run in fifty ended in another state."}, "notes": ["A learned potential took the relaxation's first steps, and DFT finished it. No distortion of lower symmetry was looked for, except any that an order of spins or orbitals brings, so the crystal may be unstable against one.", "The hull is built from a list of measured and predicted phases of these elements, in the same method. Most of those were relaxed by a learned potential and then loosely by DFT, which in a few left the potential's cell as it was.", "The energies of the metals with a U, and of O₂, F₂ and Cl₂, each have a shift that is fitted to measured formation enthalpies.", "A label such as Ba1 counts that element's sites, in the structure's order.", "The formation energy is relative to bcc Ba, hcp Y (ferromagnetic in r²SCAN, unlike the real metal; the moments lower that metal by about 40 meV per Y atom), Fe's fitted energy and O₂'s fitted energy.", "Our list of phases has no other structure of this formula, so none was compared.", "Its gap is called direct or indirect in the zone of the magnetic cell, which is twice as large as the crystal's primitive cell and folds its bands.", "In our tests on oxides, the gap in r²SCAN with a U missed measured ones by 0.5 eV on average, and was about as often too wide as too narrow.", "r²SCAN+U can choose the wrong magnetic order, or give one to a crystal that really has none."], "values": {"formation_energy_eV_per_atom": -2.765, "energy_above_hull_meV_per_atom": 0, "band_gap_eV": 2.99, "gap_is_direct": true, "least_direct_gap_eV": 2.99, "density_g_per_cm3": 5.47, "volume_Å3_per_atom": 16.48, "magnetic_order": "antiferromagnetic", "kind_of_order_is_decided_in_this_method": true, "net_moment_μB_per_formula_unit": 0.0, "dimensions_of_bonding": 3, "is_polar": false, "nearest_neighbours_Å": {"Fe–O": 1.84, "Y–O": 2.23, "Ba–O": 2.53}, "neighbours": {"Ba1 and Ba2": "8 O at 2.65 to 3.06 Å [more O from 3.60 Å]", "Ba3": "9 O at 2.72 to 3.13 Å [2 more O at 3.64 to 3.70 Å]", "Ba4": "10 O at 2.53 to 3.36 Å and 1 Fe at 3.31 Å", "Y": "6 O at 2.23 to 2.34 Å [YO₆ octahedron, angles 83 to 102°]", "Fe1 and Fe2": "4 O at 1.84 to 1.90 Å [FeO₄, with angles of 101 to 134°]", "O1": "2 Fe at 1.87 Å (174° apart) and 4 Ba (1 at 2.94, 2 at 2.99 and 1 at 3.05 Å)", "O2": "1 Fe at 1.89 Å, 1 Y at 2.34 Å and 3 Ba (1 at 2.65, 1 at 2.91 and 1 at 3.13 Å)", "O3, O4, O5 and O8": "1 Fe at 1.88 to 1.90 Å, 1 Y at 2.23 to 2.27 Å and 4 Ba at 2.72 to 3.11 Å", "O6": "1 Fe at 1.87 Å, 1 Y at 2.26 Å and 3 Ba (1 at 2.66, 1 at 2.76 and 1 at 3.36 Å)", "O7": "1 Fe at 1.84 Å and 3 Ba (1 at 2.53, 1 at 2.80 and 1 at 2.84 Å)"}, "shortest_distances_of_other_pairs_Å": {"Ba–Y": 3.51, "Fe–Fe": 3.73, "Ba–Ba": 3.82, "Y–Fe": 3.88}, "lowest_mixture_of_other_formulas": [{"formula": "Ba2YFeO5", "space_group": "P2_1/c", "share_of_atoms": 0.667, "formation_energy_eV_per_atom": -2.95, "structure_is_from": "the Materials Project"}, {"formula": "Ba2Fe2O5", "space_group": "P2_1/c", "share_of_atoms": 0.333, "formation_energy_eV_per_atom": -2.365, "structure_is_from": "the Materials Project"}], "energy_above_that_mixture_meV_per_atom": -10}, "structure": {"cell": {"a": 8.047, "b": 5.989, "c": 18.468, "beta": 91.18}, "sites": [["Ba", "2e", 0, 0.2137, 0.25], ["Ba", "2f", 0.5, 0.1651, 0.25], ["Ba", "4g", 0.0252, 0.2512, 0.5892], ["Ba", "4g", 0.4982, 0.2539, 0.5773], ["Y", "4g", 0.2461, 0.2473, 0.409], ["Fe", "4g", 0.2301, 0.2797, 0.7653], ["Fe", "4g", 0.2452, 0.2453, 0.0601], ["O", "2e", 0, 0.7048, 0.25], ["O", "4g", 0.0417, 0.2678, 0.1094], ["O", "4g", 0.2309, 0.4809, 0.991], ["O", "4g", 0.2326, 0.016, 0.5033], ["O", "4g", 0.2519, 0.0607, 0.8391], ["O", "4g", 0.2744, 0.4391, 0.3049], ["O", "4g", 0.3067, 0.1616, 0.6802], ["O", "4g", 0.4715, 0.2584, 0.0891]], "relaxed_in": "r²SCAN+U (U = 2.5 eV on Fe)", "before_relaxation": {"source": "a calculated one from the Materials Project", "space_group": "P2/c", "cell": {"a": 8.066, "b": 5.993, "c": 18.509, "beta": 91.21}, "sites": [["Ba", "2e", 0, 0.2178, 0.25], ["Ba", "2f", 0.5, 0.1685, 0.25], ["Ba", "4g", 0.025, 0.2497, 0.5895], ["Ba", "4g", 0.4996, 0.2535, 0.5771], ["Y", "4g", 0.2461, 0.248, 0.4095], ["Fe", "4g", 0.2311, 0.276, 0.7655], ["Fe", "4g", 0.2455, 0.2468, 0.0601], ["O", "2e", 0, 0.6999, 0.25], ["O", "4g", 0.0415, 0.2657, 0.1081], ["O", "4g", 0.2321, 0.4846, 0.9924], ["O", "4g", 0.2337, 0.0109, 0.5021], ["O", "4g", 0.2512, 0.0551, 0.838], ["O", "4g", 0.2765, 0.4476, 0.3075], ["O", "4g", 0.306, 0.1587, 0.6809], ["O", "4g", 0.471, 0.257, 0.0888]]}}, "notes_on_the_results": {"notes": ["Through its 8 to 10 O, each Ba shares faces with 2 to 5 Ba, 1 to 3 Y and 0 to 1 Fe, edges with 1 to 4 Ba, 0 to 2 Y and 2 to 5 Fe, and corners with 6 to 9 Ba and 0 to 4 Fe. Through its 6 O, Y shares faces with 6 Ba, edges with 2 Ba, and corners with 6 Fe. Through its 4 O, Fe1 shares edges with 6 Ba, and corners with 2 Ba, 2 Y and 1 Fe (Fe–O–Fe 174°). Through its 4 O, Fe2 shares a face with 1 Ba, edges with 5 Ba, and corners with 2 Ba and 4 Y.", "The relaxed crystal is itself among the listed phases, one from the Materials Project, and the Materials Project or the COD lists a sample in its space group.", "Occupations of the d shells' natural orbitals, out of 1 for each spin, with U = 2.5 eV on Fe: Fe1, majority 1.00 × 2, 0.99 × 2, 0.98 and minority 0.25, 0.22 × 2, 0.14, 0.13; Fe2, majority 1.00 × 2, 0.99 × 3 and minority 0.25, 0.23, 0.19, 0.14, 0.12."]}, "run_times": {"relaxation_and_ground_state": ["The learned potential PET-OMat, first guess at the structure, which DFT may not use (54 atoms): 12 s on 4 vCPUs (AMD EPYC).", "r²SCAN+U single point, 60 runs: from 15 s (54 atoms, 12 k-points, light settings) to 2.6 min (108 atoms, 24 k-points, spin-polarised) on 16 vCPUs, summing to 45 min.", "r²SCAN+U relaxation, 4 runs (spin-polarised, 5 steps): from 54 s (54 atoms, 12 k-points) to 73 s (108 atoms, 9 k-points) on 16 vCPUs (AMD EPYC), summing to 4.2 min.", "r²SCAN+U single point with band energies, 2 runs (108 atoms, 24 k-points, spin-polarised): 3.8 min (bands at 14 k-points) and 3.8 min (bands at 13 k-points) on 16 vCPUs (AMD EPYC).", "Together these used 15 vCPU-hours."]}}